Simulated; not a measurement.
{"formula": "MgAg4Sn", "space_group": "Cmmm", "property": "Bader charges", "method": {"name": "r²SCAN, with Bader's analysis of the density", "program": "our DFT code", "known_error": "In our tests on over 100 crystals, our DFT code's and VASP's mean charges of an element differed by 0.01 e in the median, and by about 0.3 e at most, in perchlorates, where our DFT code's match a calculation with all the electrons."}, "notes": ["A Bader charge is not an oxidation state: in a salt it's usually smaller, and in an alloy it also counts how the atoms share the space.", "Our own script averages the atoms' charges, and gives any maximum of the density on a bond between two like atoms of a non-metal or metalloid to those atoms.", "Electrons between the atoms, as in an electride, count as an atom's unless the density has a maximum there.", "The values leave out spin–orbit coupling.", "The remaining notes are on the crystal's structure and ground state.", "r²SCAN puts grey tin, the reference for Sn, about 0.1 eV per atom too far below white tin, the metal (against the real difference in Mehl et al., arXiv:2010.07168). So a metal's formation energy can be about 0.1 eV too high for each Sn atom, as our fit to measured intermetallics also finds, with a wide scatter. That changes its energy above the hull only where elemental Sn is a competing phase."], "structure": {"cell": {"a": 4.412, "b": 11.56, "c": 4.374}, "sites": [["Mg", "2a", 0, 0, 0], ["Ag", "4i", 0, 0.3293, 0], ["Ag", "4j", 0, 0.1678, 0.5], ["Sn", "2c", 0.5, 0, 0.5]], "relaxed_in": "r²SCAN", "starting_structure": "a calculated one from the Alexandria database"}, "values": {"mean_charges_e": {"Mg": 1.58, "Ag": -0.32, "Sn": -0.31}, "mean_basin_volumes_Å3": {"Mg": 6.3, "Ag": 20.1, "Sn": 24.8}}, "ground_state": {"method": "r²SCAN", "program": "our DFT code", "energy_above_hull_meV_per_atom": 34, "magnetic_order": "none"}, "notes_on_the_results": {"notes": ["The remaining notes are on the crystal's structure and ground state.", "The crystal's relaxation began in space group C2/m with 6 atoms in the primitive cell, and ended within 0.03 Å of the higher symmetry of space group Cmmm."]}, "run_times": {"this_property": ["Our DFT code, r²SCAN single point with Bader charges (6 atoms, 864 k-points): 39 s on 4 vCPUs (Intel Xeon)."]}}